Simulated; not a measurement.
{"formula": "Fr3La(PO4)2", "space_group": "P-3m1", "property": "relaxed structure and formation energy", "method": {"name": "r²SCAN", "program": "dft", "known_error": "On oxides and halides in our tests, it missed measured formation enthalpies by 0.07 eV per atom and volumes by 1% on average."}, "notes": ["A learned potential took the relaxation's first steps, and DFT finished it. No distortion of lower symmetry was looked for, except any that an order of spins or orbitals brings, so the crystal may be unstable against one.", "The values with spin–orbit coupling rest on a further run, with no atom moved. All the others leave it out.", "The hull is built from a list of measured and predicted phases of these elements, in the same method. Most of those were relaxed by a learned potential and then loosely by DFT, which in a few left the potential's cell as it was.", "A label such as Fr1 counts that element's sites, in the structure's order.", "Our list of phases has no other structure of this formula, so none was compared.", "Nearly all the compounds of Fr from which the hull is built are copies of like elements' compounds, so a missing competing phase is likelier than usual.", "Francium has no stable isotope, so this crystal is radioactive.", "The gap in r²SCAN is typically 20 to 30% too narrow, by our tests."], "values": {"formation_energy_eV_per_atom": -2.721, "energy_above_hull_meV_per_atom": 0, "band_gap_eV": 4.98, "gap_is_direct": false, "least_direct_gap_eV": 5.05, "density_g_per_cm3": 6.05, "volume_Å3_per_atom": 19.56, "magnetic_order": "none", "formation_energy_with_spin_orbit_eV_per_atom": -2.722, "band_gap_with_spin_orbit_eV": 4.98, "least_direct_gap_with_spin_orbit_eV": 5.04, "dimensions_of_bonding": 3, "is_polar": false, "nearest_neighbours_Å": {"P–O": 1.52, "La–O": 2.41, "Fr–O": 3.01}, "neighbours": {"Fr1": "12 O (6 at 3.60 and 6 at 3.64 Å)", "Fr2": "7 O (1 at 3.01 and 6 at 3.18 Å) [3 more O at 3.62 Å]", "La": "6 O at 2.41 Å [LaO₆ octahedron]", "P": "4 O (1 at 1.52 and 3 at 1.56 Å)", "O1": "1 P at 1.52 Å and 7 Fr (1 at 3.01, 3 at 3.60 and 3 at 3.62 Å)", "O2": "1 P at 1.56 Å, 1 La at 2.41 Å and 3 Fr (2 at 3.18 and 1 at 3.64 Å)"}, "shortest_distances_of_other_pairs_Å": {"Fr–P": 3.5}, "lowest_mixture_of_other_formulas": [{"formula": "Fr3PO4", "space_group": "Pnma", "share_of_atoms": 0.571, "formation_energy_eV_per_atom": -2.27, "structure_is_by_analogy": true}, {"formula": "LaPO4", "space_group": "P2_1/c", "share_of_atoms": 0.429, "formation_energy_eV_per_atom": -3.298, "structure_is_from": "the Materials Project"}], "energy_above_that_mixture_meV_per_atom": -10}, "structure": {"cell": {"a": 6.006, "c": 8.763}, "sites": [["Fr", "1a", 0, 0, 0], ["Fr", "2d", "1/3", "2/3", 0.2321], ["La", "1b", 0, 0, 0.5], ["P", "2d", "1/3", "2/3", 0.7142], ["O", "2d", "1/3", "2/3", 0.8882], ["O", "6i", 0.1927, 0.8073, 0.6536]], "relaxed_in": "r²SCAN", "before_relaxation": {"source": "a guess, made by putting other elements into another crystal's structure, with its cell estimated from like compounds, by learned potentials and a fit to DFT's volumes", "space_group": "P-3m1", "cell": {"a": 6.006, "c": 8.799}, "sites": [["Fr", "1a", 0, 0, 0], ["Fr", "2d", "1/3", "2/3", 0.2342], ["La", "1b", 0, 0, 0.5], ["P", "2d", "1/3", "2/3", 0.722], ["O", "2d", "1/3", "2/3", 0.8974], ["O", "6i", 0.1911, 0.8089, 0.6603]]}}, "notes_on_the_results": {"notes": ["Through its 6 O, La shares corners with 6 P. Through its 4 O, P shares corners with 3 La. That count leaves out Fr.", "The formation energy is relative to bcc Fr (a calculated form, as the solid has never been made), double hcp La, black P (measured enthalpies usually start from red P or else from white P, which lies higher) and O₂ molecules.", "The relaxed crystal is itself among the listed phases, one built by analogy with a form of Cs₃LaP₂O₈.", "No moments survive from a start with parallel spins.", "The band gap is indirect, from A to Γ. The least direct gap lies at Γ."]}, "run_times": {"relaxation_and_ground_state": ["The learned potential PET-MAD, first guess at the structure, which DFT may not use (14 atoms): 14 s on 4 vCPUs (AMD EPYC).", "r²SCAN single point, 3 runs (14 atoms): from 11 s (36 k-points) to 22 s (144 k-points) on 4 vCPUs, summing to 51 s.", "r²SCAN relaxation (14 atoms, 36 k-points, 6 steps): 27 s on 4 vCPUs (AMD EPYC).", "r²SCAN single point with band energies, 2 runs (14 atoms, 36 k-points): 16 s (bands at 12 k-points) and 31 s (bands at 46 k-points) on 4 vCPUs (Intel Xeon).", "r²SCAN+SOC single point with band energies (14 atoms, 36 k-points, bands at 10 k-points): 21 s on 16 vCPUs (AMD EPYC).", "Together these used 15 vCPU-minutes."]}}